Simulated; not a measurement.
{"material": "amorphous Sn₆₃In₂₄Ga₁₃ oxide", "nominal_atomic_percent": {"Ga": 4.62, "In": 8.53, "O": 64.48, "Sn": 22.38}, "how_its_cells_were_made": "The learned potential PET-MAD-S 1.6 cooled 6 melts of about 101 atoms (starting temperature 3600 to 4200 K) at 79 to 92 K/ps, with its pressure corrected to DFT's, to 45% of their starting temperature, and then to 300 K in a few ps. VASP, in r²SCAN+rVV10 without spin, then relaxed each glass's atoms and volume at 0 K. Springs kept the hot anions from pairing. So fast a quench leaves more disorder than a real glass has, and the composition may really crystallise or unmix.", "cells": 6, "density": {"method": "The volume that VASP's r²SCAN+rVV10 gave after the learned potential's quench.", "known_error": "It was 4% from the measured density (root mean square) in 45 oxide glasses and dense films.", "g_per_cm3": 6.45}, "thermal_conductivity": {"method": "Calculated by the harmonic theory of Allen and Feldman, in r²SCAN+rVV10 without spin, by our plane-wave PAW DFT code. That relaxed each cell's atoms again at its volume, to 0.003 eV/Å, and found its force constants by perturbation theory, at 500 eV and Γ. They were interpolated to 4×4×4 wavevectors, with the long-ranged forces of the Born charges. A mode's diffusivity sums its couplings to the others by the heat flux, and we gave that sum's delta function a Gaussian's standard deviation of 1 to 1.1 meV, which is four spacings of the lower half of the modes. The modes have Bose–Einstein statistics, and the structure is frozen at every temperature. Anharmonicity, the long free paths of sound waves, any electrons' heat and a film's interfaces are left out.", "known_error": "It usually reads low, and it failed its check on films. For about 55 bulk oxide glasses at room temperature, it gave a median 0.8 of the measured value, and 0.65 to 1.1 for eight in ten. About a quarter of those were measured as diffusivities, which we multiplied by our own heat capacities. For 19 oxide and nitride films the median was 0.8 too, but that range was 0.5 to 1.6, and it predicted the changes between one laboratory's films no better than assuming none. In–Zn and In–Ga–Zn oxides read 0.45 to 0.75, and no oxide of Hf or Zr could be checked. Other temperatures are nearly unchecked, and the cold values can be much lower still, as Si₃N₄'s was at 100 K.", "numerical_tests": "In tests on three to fourteen oxide cells each, other k-points, a higher cutoff or HSE06 moved the value at 300 K by under 2%. Twice the atoms moved Al₂O₃'s by 2%, and SiO₂'s by −1 ± 8%. VASP's force constants, with our own sum, agreed within 3% in two cells.", "at_300_k_w_per_m_k": 0.794, "its_standard_error_over_the_cells": 0.008, "by_cell_at_300_k_w_per_m_k": {"1": 0.807, "2": 0.814, "3": 0.759, "4": 0.792, "5": 0.788, "6": 0.806}, "thermal_diffusivity_at_300_k_mm2_per_s": 0.325, "by_temperature_w_per_m_k": {"100 K": 0.432, "150 K": 0.575, "200 K": 0.675, "250 K": 0.745, "300 K": 0.794, "400 K": 0.855, "500 K": 0.889, "600 K": 0.909}}, "minimum_thermal_conductivity": {"method": "Cahill and Pohl's formula, for comparison, with the speeds of sound from Voigt's averages of VASP's r²SCAN+rVV10 elastic constants. For those a learned potential proposed how the ions follow a strain.", "known_error": "For about 75 oxides and nitrides, the value at 300 K was a median 1.0 times the measured one, and 0.7 to 1.6 for eight in ten. Such cells' Young's moduli average about a fifth under the measured ones, so the speeds are probably a tenth low.", "longitudinal_and_transverse_speeds_km_per_s": [5.25, 2.71], "at_300_k_w_per_m_k": 0.96, "at_high_temperature_w_per_m_k": 1.1}, "thermodynamics": {"method": "Our harmonic sums over the same r²SCAN+rVV10 modes of our DFT code, at constant volume.", "known_error": "They weren't checked against measurements. They leave out anharmonicity, expansion, the glass transition and the configurational entropy.", "heat_capacity_j_per_g_k": {"100 K": 0.16, "150 K": 0.238, "200 K": 0.3, "250 K": 0.346, "300 K": 0.379, "400 K": 0.422, "500 K": 0.447, "600 K": 0.462}, "vibrational_entropy_at_300_k_j_per_k_and_mole_of_atoms": 20.1, "zero_point_energy_mev_per_atom": 67.4}, "vibrations": {"method": "Our sums over the same harmonic r²SCAN+rVV10 modes and Allen–Feldman diffusivities of our DFT code, with the cells pooled. A participation ratio is 1 where all atoms share a mode's energy equally.", "known_error": "They weren't checked against measurements. In four cells of various glasses, VASP's wavenumbers agreed within about 5 cm⁻¹ (root mean square). So small a cell describes the lowest band poorly, and overstates a localised mode's participation ratio.", "columns": ["per cent of the modes", "their mean diffusivity in mm²/s", "per cent of the conductivity at 300 K", "their mean participation ratio at Γ", "per cent of the infrared intensity at Γ, by the Born charges of every cell"], "by_wavenumber_per_cm": {"0 to 50": [1.4, 0.995, 5.6, 0.19, 0.1], "50 to 100": [7.7, 0.512, 15.8, 0.26, 1.0], "100 to 150": [10.3, 0.437, 17.7, 0.31, 1.8], "150 to 200": [9.7, 0.393, 14.6, 0.38, 4.1], "200 to 250": [9.3, 0.329, 11.3, 0.4, 6.1], "250 to 300": [8.4, 0.252, 7.5, 0.38, 8.2], "300 to 350": [6.1, 0.209, 4.3, 0.31, 7.9], "350 to 400": [5.4, 0.184, 3.1, 0.25, 8.8], "400 to 450": [5.9, 0.216, 3.7, 0.25, 11.3], "450 to 500": [6.4, 0.254, 4.3, 0.27, 13.8], "500 to 550": [6.0, 0.26, 3.8, 0.28, 10.7], "550 to 600": [5.7, 0.249, 3.1, 0.24, 9.2], "600 to 650": [5.3, 0.229, 2.5, 0.23, 7.6], "650 to 700": [5.2, 0.188, 1.8, 0.18, 4.3], "700 to 750": [4.1, 0.12, 0.8, 0.12, 2.8], "750 to 800": [2.4, 0.047, 0.2, 0.06, 1.5], "800 to 850": [0.7, 0.028, 0.0, 0.03, 0.6], "850 to 900": [0.1, 0.012, 0.0, 0.01, 0.1]}}, "dielectric_response": {"method": "Perturbation theory in r²SCAN+rVV10 by our DFT code, on a shifted 2×2×2 mesh, with the ions' part from the harmonic modes at Γ. One soft mode can dominate that part in a cell, so these are medians over every cell.", "known_error": "These weren't themselves checked against measurements. In 356 oxide cells both constants were a median 2% above those of a method in VASP, whose static constant erred by about 25% against measured oxides. That one was 1.6 to 1.8 times too high for five of nine films with much La or Zr, and only 0.4 to 0.6 of the four highest measured constants, those of Nb₂O₅, SrTa₂O₆, LaLuO₃ and a bismuth borate.", "electronic_dielectric_constant": 4.25, "static_dielectric_constant": 14.4, "mean_born_charges_e": {"Ga": 3.1, "In": 3.34, "O": -2.07, "Sn": 4.07}}, "run_times": ["r²SCAN+rVV10 relaxation, perturbation theory with a field and Allen–Feldman sums in our DFT code, 6 runs (96 to 104 atoms): 652 to 917 s each on 16 vCPUs (AMD EPYC, Intel Xeon)."]}